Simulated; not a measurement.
{"material": "amorphous Al₀.₇Mg₀.₃O₁.₃₅ on GaAs", "family": "amorphous insulators on silicon, germanium and other cubic channels", "design": {"channel": "GaAs", "host": "Al", "guest": "Mg", "share": 0.3, "nitrogen": 0}, "what": "one cell of amorphous Al₀.₇Mg₀.₃O₁.₃₅", "formula": "Al38Mg16O73", "method": "Quenched from the melt with the learned potential PET-MAD, which also gave the vibrations, and relaxed with its cell in r²SCAN (our DFT code). The gap with vibrations is from one snapshot, so its difference from the gap at rest is noisy. A gap is at Γ. It passes over one filled level for every 20 anions, and up to as many empty ones that are spread over fewer than ten atoms. Our DFT code is version 0.2.0, and VASP is version 6.6.1, in our patched build r10. PET-MAD gives forces in two ways, as the gradient of its energy and by a quicker direct prediction, which needn't agree with it. This cell was quenched with the gradient, and the glasses in the method's own check against measurements with the direct forces. The optical permittivity is from r²SCAN in VASP.", "check_against_measurements": {"summary": "This method failed its check, against internal photoemission from one group on 12 channels and photoemission from seven groups on silicon. Between channels, a change in the insulator's conduction edge over the channel's valence edge was 0.68 eV off (root mean square), where 0.5 was allowed and predicting no change gives 0.70. A change of insulator was 0.69 eV off for electrons, against 0.64, and 0.87 for holes, against 0.92. Without silica, both were about twice as far off as predicting no change. Against internal photoemission, the conduction edges of insulators other than silica lay 0.5 eV too low on silicon, on average, and 0.5 eV too high on germanium. Barriers for holes were 0.7 eV too high on average, and Al₂O₃'s and HfO₂'s on silicon 0.9 to 2.3 eV too high. Nine of the alloy channels weren't compared, SiGe among them. The channel's gap, which the barrier for electrons subtracts, is unchecked, as are the density, the permittivity and the bonds.", "properties": {}}, "caveats": ["By our own rule, a cell is partly crystallised if its cations' strongest Bragg peak is over half a perfect crystal's. Glassy ones have 0.15 to 0.4 of it, and some lie between.", "The hybrid's gaps of these glasses can miss those of real films by about 2 eV either way. Silica's is 9.9 eV against a measured 8.9 (Afanas'ev and Stesmans, 2000)."], "quench_ps": 13.8, "partly_crystallised": false, "density_g_cm3": 2.953, "optical_permittivity_zz": 2.707, "gap_ev": {"r2scan": 4.076, "hse06": 5.13, "dielectric_dependent_pbe0": 7.049, "dielectric_dependent_pbe0_with_vibrations": 6.572}, "cations": {"Al": {"anions_around": 4.342, "median_bond_angstrom": 1.789}, "Mg": {"anions_around": 4.375, "median_bond_angstrom": 1.999}}, "largest_force_left_ev_angstrom": 0.017, "structure_from_learned_potential": {"lattice_angstrom": [[11.341, 0.0, 0.0], [0.0, 11.341, 0.0], [0.0, 0.0, 11.341]], "sites_fractional": [["Mg", 0.4179, 0.5527, 0.4684], ["O", 0.9748, 0.1618, 0.563], ["O", 0.3256, 0.9429, 0.4283], ["O", 0.381, 0.2071, 0.9971], ["O", 0.918, 0.7171, 0.1852], ["O", 0.8945, 0.389, 0.5083], ["O", 0.4298, 0.7595, 0.9085], ["Al", 0.5154, 0.6334, 0.8683], ["O", 0.2067, 0.7696, 0.9985], ["Mg", 0.4852, 0.101, 0.7183], ["O", 0.5251, 0.5221, 0.2319], ["O", 0.3873, 0.3839, 0.3842], ["O", 0.817, 0.253, 0.6836], ["O", 0.9041, 0.0375, 0.8382], ["Al", 0.7924, 0.8886, 0.5207], ["O", 0.7698, 0.8671, 0.8195], ["Al", 0.4824, 0.2601, 0.3484], ["Al", 0.5075, 0.4024, 0.1373], ["Mg", 0.0991, 0.6796, 0.8699], ["Mg", 0.71, 0.2368, 0.2847], ["O", 0.7676, 0.9044, 0.092], ["Al", 0.2953, 0.4241, 0.2563], ["Mg", 0.7524, 0.9913, 0.9427], ["Al", 0.0565, 0.1167, 0.4482], ["Al", 0.116, 0.9192, 0.2802], ["Mg", 0.301, 0.0553, 0.0303], ["Al", 0.6656, 0.637, 0.6182], ["Mg", 0.8575, 0.087, 0.6657], ["O", 0.8398, 0.2979, 0.1735], ["Al", 0.9245, 0.0877, 0.2066], ["Al", 0.9688, 0.3126, 0.623], ["Al", 0.6483, 0.84, 0.7348], ["Mg", 0.0408, 0.3176, 0.1823], ["O", 0.6556, 0.7157, 0.2435], ["Mg", 0.6471, 0.5507, 0.355], ["Mg", 0.2555, 0.3547, 0.5179], ["Al", 0.9089, 0.8487, 0.1018], ["O", 0.9383, 0.425, 0.7501], ["O", 0.1745, 0.993, 0.6078], ["O", 0.2798, 0.5312, 0.5655], ["Al", 0.3953, 0.9916, 0.2836], ["O", 0.8036, 0.8524, 0.3721], ["Al", 0.2732, 0.3277, 0.9984], ["O", 0.6077, 0.2177, 0.4342], ["Mg", 0.0674, 0.6132, 0.3123], ["O", 0.667, 0.1424, 0.0011], ["Al", 0.2998, 0.6962, 0.2763], ["O", 0.0334, 0.1635, 0.2956], ["O", 0.2459, 0.3905, 0.8551], ["O", 0.6902, 0.7949, 0.5895], ["Al", 0.8921, 0.5791, 0.7842], ["Al", 0.2247, 0.167, 0.3003], ["O", 0.5963, 0.6917, 0.7517], ["Al", 0.3533, 0.8042, 0.041], ["Al", 0.4064, 0.8685, 0.7952], ["O", 0.1821, 0.5951, 0.7467], ["O", 0.585, 0.6041, 0.0046], ["O", 0.4015, 0.7071, 0.1543], ["O", 0.3917, 0.9357, 0.1228], ["Al", 0.0713, 0.89, 0.5613], ["O", 0.7218, 0.0255, 0.547], ["O", 0.9944, 0.557, 0.9301], ["Al", 0.5394, 0.2273, 0.9609], ["Al", 0.7943, 0.2308, 0.038], ["O", 0.5312, 0.2396, 0.8075], ["O", 0.3758, 0.71, 0.4094], ["O", 0.3524, 0.4113, 0.1109], ["O", 0.2238, 0.0244, 0.2381], ["Al", 0.7031, 0.4802, 0.9847], ["Al", 0.7806, 0.3751, 0.7753], ["Mg", 0.2307, 0.2579, 0.7382], ["O", 0.0399, 0.5903, 0.4889], ["O", 0.0955, 0.9005, 0.7971], ["O", 0.1191, 0.311, 0.0255], ["O", 0.7551, 0.5324, 0.8474], ["Al", 0.9291, 0.8668, 0.7978], ["O", 0.1286, 0.0304, 0.0098], ["O", 0.1955, 0.3118, 0.2611], ["Al", 0.153, 0.6199, 0.5924], ["O", 0.0555, 0.9602, 0.4199], ["Al", 0.895, 0.5412, 0.5043], ["O", 0.3714, 0.3535, 0.6581], ["O", 0.4455, 0.5119, 0.798], ["Al", 0.5079, 0.375, 0.7323], ["O", 0.7856, 0.0871, 0.2678], ["O", 0.649, 0.4042, 0.6785], ["O", 0.211, 0.1683, 0.4593], ["Mg", 0.7258, 0.3311, 0.5285], ["O", 0.3144, 0.1145, 0.7006], ["Al", 0.551, 0.6524, 0.1509], ["O", 0.1154, 0.1539, 0.8152], ["O", 0.7739, 0.5164, 0.1184], ["Al", 0.1955, 0.0237, 0.7615], ["O", 0.5772, 0.3772, 0.0023], ["O", 0.3777, 0.8227, 0.6546], ["Al", 0.0183, 0.1061, 0.9271], ["O", 0.9848, 0.4799, 0.2247], ["O", 0.8252, 0.5942, 0.3716], ["O", 0.2338, 0.5575, 0.2859], ["O", 0.1692, 0.7689, 0.5476], ["O", 0.8145, 0.59, 0.6281], ["O", 0.4661, 0.0789, 0.5505], ["O", 0.3827, 0.1512, 0.3046], ["O", 0.9625, 0.7144, 0.7627], ["O", 0.1251, 0.3409, 0.6294], ["Al", 0.3078, 0.0607, 0.5438], ["Al", 0.3218, 0.8113, 0.5143], ["O", 0.9905, 0.946, 0.1917], ["Al", 0.5922, 0.0622, 0.4658], ["Al", 0.1254, 0.8903, 0.9513], ["O", 0.3026, 0.9577, 0.8726], ["Al", 0.8321, 0.441, 0.2457], ["O", 0.554, 0.2793, 0.2131], ["O", 0.7251, 0.3969, 0.35], ["O", 0.7903, 0.339, 0.9309], ["Mg", 0.9341, 0.5773, 0.0839], ["O", 0.1653, 0.7738, 0.2748], ["O", 0.5427, 0.9463, 0.78], ["Mg", 0.696, 0.9418, 0.2476], ["O", 0.9778, 0.832, 0.9658], ["Mg", 0.0653, 0.4077, 0.8811], ["Al", 0.2983, 0.4875, 0.7311], ["O", 0.5809, 0.5724, 0.5084], ["O", 0.5507, 0.9863, 0.3319], ["Al", 0.8028, 0.7235, 0.2905], ["O", 0.9229, 0.9041, 0.6159], ["O", 0.9192, 0.1352, 0.049]]}, "structure_after_r2scan": {"lattice_angstrom": [[11.089, 0.063, -0.344], [0.063, 11.829, -0.404], [-0.344, -0.404, 11.095]], "sites_fractional": [["Mg", 0.412, 0.5439, 0.4573], ["O", 0.9847, 0.1589, 0.5812], ["O", 0.3427, 0.9346, 0.4406], ["O", 0.3865, 0.2036, 0.9823], ["O", 0.8964, 0.7202, 0.1678], ["O", 0.8998, 0.3957, 0.4976], ["O", 0.4308, 0.7638, 0.9078], ["Al", 0.5194, 0.6408, 0.859], ["O", 0.1978, 0.7926, 0.9956], ["Mg", 0.5025, 0.1018, 0.7306], ["O", 0.5062, 0.5244, 0.2305], ["O", 0.3814, 0.3721, 0.3794], ["O", 0.8113, 0.2685, 0.6579], ["O", 0.8954, 0.1456, 0.8726], ["Al", 0.7938, 0.8863, 0.5204], ["O", 0.7853, 0.9058, 0.7992], ["Al", 0.4748, 0.2497, 0.3376], ["Al", 0.4916, 0.399, 0.1424], ["Mg", 0.1106, 0.6756, 0.8856], ["Mg", 0.7079, 0.239, 0.2608], ["O", 0.744, 0.9026, 0.0819], ["Al", 0.272, 0.404, 0.257], ["Mg", 0.7074, 0.988, 0.9415], ["Al", 0.0753, 0.0873, 0.4825], ["Al", 0.1082, 0.8986, 0.2831], ["Mg", 0.3249, 0.0558, 0.0266], ["Al", 0.6675, 0.646, 0.6157], ["Mg", 0.8567, 0.115, 0.6859], ["O", 0.8272, 0.3042, 0.1547], ["Al", 0.9321, 0.0809, 0.2195], ["Al", 0.9674, 0.314, 0.6127], ["Al", 0.6513, 0.849, 0.7284], ["Mg", 0.02, 0.3094, 0.1676], ["O", 0.641, 0.7055, 0.249], ["Mg", 0.6446, 0.5569, 0.3498], ["Mg", 0.2516, 0.3462, 0.5113], ["Al", 0.889, 0.8469, 0.0918], ["O", 0.9362, 0.4264, 0.7496], ["O", 0.1698, 0.9967, 0.6063], ["O", 0.282, 0.5227, 0.5642], ["Al", 0.3916, 0.9862, 0.2881], ["O", 0.7985, 0.8536, 0.3657], ["Al", 0.2694, 0.3112, 0.9855], ["O", 0.6109, 0.2187, 0.4242], ["Mg", 0.0653, 0.6021, 0.32], ["O", 0.6695, 0.1475, 0.9952], ["Al", 0.2914, 0.6802, 0.2704], ["O", 0.0423, 0.134, 0.3296], ["O", 0.2498, 0.389, 0.8552], ["O", 0.6908, 0.7949, 0.5833], ["Al", 0.8938, 0.5756, 0.7905], ["Al", 0.2057, 0.148, 0.3071], ["O", 0.6114, 0.7055, 0.7581], ["Al", 0.3511, 0.8077, 0.0417], ["Al", 0.4191, 0.874, 0.8051], ["O", 0.1916, 0.5939, 0.7544], ["O", 0.5768, 0.603, 0.0004], ["O", 0.3843, 0.7036, 0.1473], ["O", 0.3983, 0.9344, 0.1246], ["Al", 0.0801, 0.8759, 0.5651], ["O", 0.7341, 0.0241, 0.5553], ["O", 0.0074, 0.5584, 0.9378], ["Al", 0.545, 0.2385, 0.9603], ["Al", 0.8153, 0.2204, 0.0011], ["O", 0.5411, 0.2495, 0.8036], ["O", 0.3746, 0.7, 0.4085], ["O", 0.3314, 0.393, 0.1141], ["O", 0.22, 0.9972, 0.258], ["Al", 0.6905, 0.4768, 0.9822], ["Al", 0.7777, 0.3797, 0.7684], ["Mg", 0.2381, 0.2503, 0.727], ["O", 0.0428, 0.5958, 0.4965], ["O", 0.0823, 0.9229, 0.7988], ["O", 0.1079, 0.299, 0.0073], ["O", 0.7588, 0.5357, 0.8568], ["Al", 0.9346, 0.8501, 0.784], ["O", 0.1462, 0.0469, 0.0167], ["O", 0.175, 0.292, 0.2661], ["Al", 0.1667, 0.6227, 0.599], ["O", 0.0518, 0.9363, 0.4253], ["Al", 0.8973, 0.5429, 0.5041], ["O", 0.367, 0.3451, 0.6564], ["O", 0.4502, 0.5162, 0.7878], ["Al", 0.5096, 0.3749, 0.728], ["O", 0.7868, 0.0922, 0.2659], ["O", 0.6437, 0.4091, 0.6707], ["O", 0.2268, 0.1571, 0.4743], ["Mg", 0.7208, 0.3444, 0.5139], ["O", 0.3285, 0.1044, 0.7083], ["Al", 0.5348, 0.643, 0.1479], ["O", 0.1383, 0.1587, 0.8224], ["O", 0.7633, 0.5199, 0.1211], ["Al", 0.2011, 0.0285, 0.7675], ["O", 0.5619, 0.3851, 0.0069], ["O", 0.4168, 0.8305, 0.655], ["Al", 0.0468, 0.1522, 0.9503], ["O", 0.9814, 0.4756, 0.2198], ["O", 0.8278, 0.6019, 0.3705], ["O", 0.2316, 0.544, 0.2862], ["O", 0.1908, 0.7669, 0.5654], ["O", 0.8144, 0.5881, 0.6305], ["O", 0.4854, 0.0877, 0.5583], ["O", 0.3711, 0.1417, 0.294], ["O", 0.9676, 0.7044, 0.7739], ["O", 0.1265, 0.3443, 0.6296], ["Al", 0.3271, 0.0562, 0.5501], ["Al", 0.3404, 0.8079, 0.5158], ["O", 0.9829, 0.9381, 0.1876], ["Al", 0.6063, 0.0742, 0.4674], ["Al", 0.1093, 0.9111, 0.9593], ["O", 0.31, 0.9593, 0.8702], ["Al", 0.8246, 0.4388, 0.2367], ["O", 0.5385, 0.274, 0.202], ["O", 0.7169, 0.403, 0.3388], ["O", 0.771, 0.3432, 0.9216], ["Mg", 0.9222, 0.5727, 0.0816], ["O", 0.1526, 0.7544, 0.2742], ["O", 0.5591, 0.953, 0.8099], ["Mg", 0.6968, 0.9507, 0.2472], ["O", 0.9627, 0.8522, 0.9585], ["Mg", 0.0707, 0.413, 0.8723], ["Al", 0.2961, 0.4777, 0.7294], ["O", 0.5786, 0.5739, 0.505], ["O", 0.5533, 0.9917, 0.3343], ["Al", 0.7942, 0.7217, 0.2849], ["O", 0.9315, 0.8724, 0.6136], ["O", 0.9542, 0.1536, 0.0873]]}, "run_times": ["r²SCAN and HSE06 on the channel's crystal in our DFT code (8 atoms): 46 s on 16 vCPUs (Intel Xeon).", "melt and quench of the insulator on the channel with PET-MAD, 10 runs (255 atoms): 782 to 1,379 s each on 16 vCPUs (AMD EPYC, Intel Xeon).", "r²SCAN relaxation of the stack in our DFT code, 10 runs (255 atoms): 209 to 495 s each on 16 vCPUs (Intel Xeon).", "melt, quench and vibrations of the glass with PET-MAD, on its energy's gradient, 6 runs (127 atoms): 3,859 to 5,765 s each on 4 vCPUs (AMD EPYC).", "r²SCAN relaxation of the glass in our DFT code, 6 runs (127 atoms): 131 to 364 s each on 16 vCPUs (AMD EPYC, Intel Xeon).", "levels of the glass in our DFT code, once with HSE06 and twice with dielectric-dependent PBE0, 6 runs (127 atoms): 166 to 451 s each on 16 vCPUs (AMD EPYC, Intel Xeon)."]}